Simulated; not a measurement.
{"material": "amorphous Hf₀.₆Al₀.₄O₁.₃₁N₀.₃₃ on 4H-SiC", "family": "amorphous insulators on GaN and silicon carbide", "design": {"channel": "4H-SiC", "host": "Hf", "guest": "Al", "share": 0.4, "nitrogen": 0.2}, "what": "one periodic stack of amorphous Hf₀.₆Al₀.₄O₁.₃₁N₀.₃₃ and 4H-SiC(0001), with two interfaces", "formula": "Al16Hf24C120H24N16O60Si120", "method": "Quenched from the melt with the learned potential PET-MAD, and partly relaxed in r²SCAN with the channel's inner planes held. The barriers use this stack's line-up, HSE06 edges for the channel, and dielectric-dependent PBE0 edges for the vibrating glass. The channel is two mirrored halves, whose backs are capped with hydrogen and face each other across a gap.", "check_against_measurements": {"summary": "Barriers for holes were compared with 18 photoemission values from three groups, mostly of simple oxides on GaN. A change of insulator within one group's values was 0.63 eV off, against 1.03 eV for predicting no change, but among the metal oxides alone it was hardly better than predicting no change. Barriers for electrons failed the same check (1.6 eV off, no better than no change), and oxynitrides, the interface's own dipole and the other properties are unchecked.", "properties": {"barrier for holes": {"bar": "missed, with an error in a change of 0.63 eV, where 0.5 was allowed and predicting no change gives 1.03", "least_change_taken_as_resolved": "0.65 eV"}}, "failed": {"barrier for electrons": "an error in a change of 1.63 eV, against a bar of 0.50 and 1.60 for predicting no change"}}, "known_limit": "Against 12 measured cases on GaN and SiC, ten of this method's conduction edges were within about 0.8 eV, as often high as low. MgO's was about 3 eV too low, and that of an oxide of Al and Ti 1.5 eV too high. So a change in the barrier for electrons between insulators was no better than predicting none.", "caveats": ["By our own rule, a cell is partly crystallised if its cations' strongest Bragg peak is over half a perfect crystal's. Glassy ones have 0.15 to 0.4 of it, and some lie between.", "The hybrid's gaps of these glasses can miss those of real films by about 2 eV either way. Silica's is 9.9 eV against a measured 8.9 (Afanas'ev and Stesmans, 2000), and MgO's barriers on GaN are 2.3 eV for holes and 0.1 for electrons, against a measured 1.2 and 2.8 (Supardan and colleagues, 2019)."], "against_photoemission": "This very pair wasn't compared. In the check's Al₂Hf₂O₇ on 4H-SiC, the insulator's conduction edge over the channel's valence edge is 0.24 eV below one group's measured value, and the barrier for holes is 1.01 eV above one group's measured value. Nitrogen moves the valence edge, and this design may miss by another amount.", "quench_ps": 13.8, "partly_crystallised": false, "strongest_bragg_peak_of_the_cations": 0.21, "barriers_ev": {"electrons": 0.803, "holes": 1.124}, "r2scan_gap_at_one_k_point_ev": 2.052, "largest_force_left_ev_angstrom": 0.074, "structure_from_learned_potential": {"lattice_angstrom": [[9.228, 5.328, 0.0], [-9.228, 5.328, 0.0], [0.0, 0.0, 45.296]], "sites_fractional": [["Si", 0.0006, 0.505, 0.6041], ["Si", 0.17, 0.8329, 0.6055], ["Si", 0.9979, 0.9977, 0.608], ["Si", 0.1676, 0.3316, 0.6059], ["Si", 0.3297, 0.6603, 0.6063], ["Si", 0.3342, 0.1619, 0.6061], ["Si", 0.4972, 0.5011, 0.6036], ["Si", 0.6665, 0.8359, 0.6048], ["Si", 0.4977, 0.9989, 0.604], ["Si", 0.6672, 0.3358, 0.6032], ["Si", 0.8313, 0.6698, 0.6061], ["Si", 0.8327, 0.166, 0.6031], ["C", 0.1682, 0.667, 0.591], ["C", 0.333, 0.998, 0.5903], ["C", 0.1654, 0.1634, 0.5929], ["C", 0.3309, 0.4981, 0.5906], ["C", 0.4971, 0.8306, 0.5919], ["C", 0.4986, 0.3332, 0.5913], ["C", 0.6659, 0.6687, 0.5912], ["C", 0.8346, 0.0001, 0.591], ["C", 0.6653, 0.1668, 0.5905], ["C", 0.8332, 0.5039, 0.5908], ["C", 0.0008, 0.8333, 0.5929], ["C", 0.0006, 0.3349, 0.5919], ["Si", 0.1673, 0.667, 0.5494], ["Si", 0.333, 0.9995, 0.5492], ["Si", 0.1661, 0.1656, 0.5504], ["Si", 0.3327, 0.4997, 0.5493], ["Si", 0.499, 0.8323, 0.5497], ["Si", 0.4992, 0.333, 0.5494], ["Si", 0.6667, 0.6672, 0.5494], ["Si", 0.834, 0.9999, 0.5494], ["Si", 0.6661, 0.1665, 0.5489], ["Si", 0.8335, 0.5014, 0.5492], ["Si", 0.0002, 0.8335, 0.5502], ["Si", 0.0005, 0.3337, 0.5496], ["C", 0.1667, 0.5, 0.5356], ["C", 0.3333, 0.8333, 0.5356], ["C", 0.1667, 1.0, 0.5356], ["C", 0.3333, 0.3333, 0.5356], ["C", 0.5, 0.6667, 0.5356], ["C", 0.5, 0.1667, 0.5356], ["C", 0.6667, 0.5, 0.5356], ["C", 0.8333, 0.8333, 0.5356], ["C", 0.6667, 1.0, 0.5356], ["C", 0.8333, 0.3333, 0.5356], ["C", 0.0, 0.6667, 0.5356], ["C", 0.0, 0.1667, 0.5356], ["Si", 0.1667, 0.5, 0.4938], ["Si", 0.3333, 0.8333, 0.4938], ["Si", 0.1667, 1.0, 0.4938], ["Si", 0.3333, 0.3333, 0.4938], ["Si", 0.5, 0.6667, 0.4938], ["Si", 0.5, 0.1667, 0.4938], ["Si", 0.6667, 0.5, 0.4938], ["Si", 0.8333, 0.8333, 0.4938], ["Si", 0.6667, 1.0, 0.4938], ["Si", 0.8333, 0.3333, 0.4938], ["Si", 0.0, 0.6667, 0.4938], ["Si", 0.0, 0.1667, 0.4938], ["C", 0.1667, 0.6667, 0.4799], ["C", 0.3333, 0.0, 0.4799], ["C", 0.1667, 0.1667, 0.4799], ["C", 0.3333, 0.5, 0.4799], ["C", 0.5, 0.8333, 0.4799], ["C", 0.5, 0.3333, 0.4799], ["C", 0.6667, 0.6667, 0.4799], ["C", 0.8333, 0.0, 0.4799], ["C", 0.6667, 0.1667, 0.4799], ["C", 0.8333, 0.5, 0.4799], ["C", 0.0, 0.8333, 0.4799], ["C", 0.0, 0.3333, 0.4799], ["Si", 0.1667, 0.6667, 0.4382], ["Si", 0.3333, 0.0, 0.4382], ["Si", 0.1667, 0.1667, 0.4382], ["Si", 0.3333, 0.5, 0.4382], ["Si", 0.5, 0.8333, 0.4382], ["Si", 0.5, 0.3333, 0.4382], ["Si", 0.6667, 0.6667, 0.4382], ["Si", 0.8333, 0.0, 0.4382], ["Si", 0.6667, 0.1667, 0.4382], ["Si", 0.8333, 0.5, 0.4382], ["Si", 0.0, 0.8333, 0.4382], ["Si", 0.0, 0.3333, 0.4382], ["C", 1.0, 0.5, 0.4245], ["C", 0.1667, 0.8333, 0.4245], ["C", 0.0, 0.0, 0.4245], ["C", 0.1667, 0.3333, 0.4245], ["C", 0.3333, 0.6667, 0.4245], ["C", 0.3333, 0.1667, 0.4245], ["C", 0.5, 0.5, 0.4245], ["C", 0.6667, 0.8333, 0.4245], ["C", 0.5, 1.0, 0.4245], ["C", 0.6667, 0.3333, 0.4245], ["C", 0.8333, 0.6667, 0.4245], ["C", 0.8333, 0.1667, 0.4245], ["Si", 1.0, 0.5, 0.3827], ["Si", 0.1667, 0.8333, 0.3827], ["Si", 0.0, 0.0, 0.3827], ["Si", 0.1667, 0.3333, 0.3827], ["Si", 0.3333, 0.6667, 0.3827], ["Si", 0.3333, 0.1667, 0.3827], ["Si", 0.5, 0.5, 0.3827], ["Si", 0.6667, 0.8333, 0.3827], ["Si", 0.5, 1.0, 0.3827], ["Si", 0.6667, 0.3333, 0.3827], ["Si", 0.8333, 0.6667, 0.3827], ["Si", 0.8333, 0.1667, 0.3827], ["C", 0.1667, 0.6667, 0.3687], ["C", 0.3333, 0.0, 0.3687], ["C", 0.1667, 0.1667, 0.3687], ["C", 0.3333, 0.5, 0.3687], ["C", 0.5, 0.8333, 0.3687], ["C", 0.5, 0.3333, 0.3687], ["C", 0.6667, 0.6667, 0.3687], ["C", 0.8333, 0.0, 0.3687], ["C", 0.6667, 0.1667, 0.3687], ["C", 0.8333, 0.5, 0.3687], ["C", 0.0, 0.8333, 0.3687], ["C", 0.0, 0.3333, 0.3687], ["H", 0.1667, 0.6667, 0.3451], ["H", 0.3333, 0.0, 0.3451], ["H", 0.1667, 0.1667, 0.3451], ["H", 0.3333, 0.5, 0.3451], ["H", 0.5, 0.8333, 0.3451], ["H", 0.5, 0.3333, 0.3451], ["H", 0.6667, 0.6667, 0.3451], ["H", 0.8333, 0.0, 0.3451], ["H", 0.6667, 0.1667, 0.3451], ["H", 0.8333, 0.5, 0.3451], ["H", 0.0, 0.8333, 0.3451], ["H", 0.0, 0.3333, 0.3451], ["Si", 0.9971, 0.5048, 0.9988], ["Si", 0.1706, 0.8365, 0.9991], ["Si", 0.9992, 0.0015, 0.9986], ["Si", 0.1647, 0.3344, 0.0027], ["Si", 0.3314, 0.6659, 0.0001], ["Si", 0.3291, 0.1707, 0.9977], ["Si", 0.4989, 0.5039, 0.0009], ["Si", 0.6677, 0.8357, 0.0026], ["Si", 0.5054, 0.0044, 0.9995], ["Si", 0.6651, 0.3371, 0.9999], ["Si", 0.836, 0.6716, 0.0004], ["Si", 0.8344, 0.1722, 0.9997], ["C", 0.1667, 0.6683, 0.0139], ["C", 0.3374, 0.006, 0.0119], ["C", 0.1645, 0.1657, 0.0143], ["C", 0.334, 0.5026, 0.0147], ["C", 0.499, 0.8351, 0.0138], ["C", 0.4967, 0.3352, 0.0129], ["C", 0.6671, 0.6681, 0.0146], ["C", 0.834, 0.0037, 0.0138], ["C", 0.6668, 0.1704, 0.0135], ["C", 0.8316, 0.5025, 0.0138], ["C", 0.0028, 0.8371, 0.0135], ["C", 0.9981, 0.338, 0.0141], ["Si", 0.1664, 0.6667, 0.0554], ["Si", 0.3341, 0.0014, 0.0548], ["Si", 0.1662, 0.1656, 0.0556], ["Si", 0.3337, 0.5007, 0.0561], ["Si", 0.4993, 0.8338, 0.0558], ["Si", 0.4989, 0.3334, 0.0552], ["Si", 0.6669, 0.6665, 0.0561], ["Si", 0.8341, 0.001, 0.0556], ["Si", 0.6665, 0.1673, 0.0555], ["Si", 0.8335, 0.5005, 0.0554], ["Si", 0.0008, 0.8341, 0.0552], ["Si", 0.9992, 0.3344, 0.0556], ["C", 0.1667, 0.5, 0.0694], ["C", 0.3333, 0.8333, 0.0694], ["C", 0.1667, 1.0, 0.0694], ["C", 0.3333, 0.3333, 0.0694], ["C", 0.5, 0.6667, 0.0694], ["C", 0.5, 0.1667, 0.0694], ["C", 0.6667, 0.5, 0.0694], ["C", 0.8333, 0.8333, 0.0694], ["C", 0.6667, 1.0, 0.0694], ["C", 0.8333, 0.3333, 0.0694], ["C", 0.0, 0.6667, 0.0694], ["C", 0.0, 0.1667, 0.0694], ["Si", 0.1667, 0.5, 0.1112], ["Si", 0.3333, 0.8333, 0.1112], ["Si", 0.1667, 1.0, 0.1112], ["Si", 0.3333, 0.3333, 0.1112], ["Si", 0.5, 0.6667, 0.1112], ["Si", 0.5, 0.1667, 0.1112], ["Si", 0.6667, 0.5, 0.1112], ["Si", 0.8333, 0.8333, 0.1112], ["Si", 0.6667, 1.0, 0.1112], ["Si", 0.8333, 0.3333, 0.1112], ["Si", 0.0, 0.6667, 0.1112], ["Si", 0.0, 0.1667, 0.1112], ["C", 0.1667, 0.6667, 0.1251], ["C", 0.3333, 0.0, 0.1251], ["C", 0.1667, 0.1667, 0.1251], ["C", 0.3333, 0.5, 0.1251], ["C", 0.5, 0.8333, 0.1251], ["C", 0.5, 0.3333, 0.1251], ["C", 0.6667, 0.6667, 0.1251], ["C", 0.8333, 0.0, 0.1251], ["C", 0.6667, 0.1667, 0.1251], ["C", 0.8333, 0.5, 0.1251], ["C", 0.0, 0.8333, 0.1251], ["C", 0.0, 0.3333, 0.1251], ["Si", 0.1667, 0.6667, 0.1668], ["Si", 0.3333, 0.0, 0.1668], ["Si", 0.1667, 0.1667, 0.1668], ["Si", 0.3333, 0.5, 0.1668], ["Si", 0.5, 0.8333, 0.1668], ["Si", 0.5, 0.3333, 0.1668], ["Si", 0.6667, 0.6667, 0.1668], ["Si", 0.8333, 0.0, 0.1668], ["Si", 0.6667, 0.1667, 0.1668], ["Si", 0.8333, 0.5, 0.1668], ["Si", 0.0, 0.8333, 0.1668], ["Si", 0.0, 0.3333, 0.1668], ["C", 1.0, 0.5, 0.1805], ["C", 0.1667, 0.8333, 0.1805], ["C", 0.0, 0.0, 0.1805], ["C", 0.1667, 0.3333, 0.1805], ["C", 0.3333, 0.6667, 0.1805], ["C", 0.3333, 0.1667, 0.1805], ["C", 0.5, 0.5, 0.1805], ["C", 0.6667, 0.8333, 0.1805], ["C", 0.5, 1.0, 0.1805], ["C", 0.6667, 0.3333, 0.1805], ["C", 0.8333, 0.6667, 0.1805], ["C", 0.8333, 0.1667, 0.1805], ["Si", 1.0, 0.5, 0.2223], ["Si", 0.1667, 0.8333, 0.2223], ["Si", 0.0, 0.0, 0.2223], ["Si", 0.1667, 0.3333, 0.2223], ["Si", 0.3333, 0.6667, 0.2223], ["Si", 0.3333, 0.1667, 0.2223], ["Si", 0.5, 0.5, 0.2223], ["Si", 0.6667, 0.8333, 0.2223], ["Si", 0.5, 1.0, 0.2223], ["Si", 0.6667, 0.3333, 0.2223], ["Si", 0.8333, 0.6667, 0.2223], ["Si", 0.8333, 0.1667, 0.2223], ["C", 0.1667, 0.6667, 0.2363], ["C", 0.3333, 0.0, 0.2363], ["C", 0.1667, 0.1667, 0.2363], ["C", 0.3333, 0.5, 0.2363], ["C", 0.5, 0.8333, 0.2363], ["C", 0.5, 0.3333, 0.2363], ["C", 0.6667, 0.6667, 0.2363], ["C", 0.8333, 0.0, 0.2363], ["C", 0.6667, 0.1667, 0.2363], ["C", 0.8333, 0.5, 0.2363], ["C", 0.0, 0.8333, 0.2363], ["C", 0.0, 0.3333, 0.2363], ["H", 0.1667, 0.6667, 0.2599], ["H", 0.3333, 0.0, 0.2599], ["H", 0.1667, 0.1667, 0.2599], ["H", 0.3333, 0.5, 0.2599], ["H", 0.5, 0.8333, 0.2599], ["H", 0.5, 0.3333, 0.2599], ["H", 0.6667, 0.6667, 0.2599], ["H", 0.8333, 0.0, 0.2599], ["H", 0.6667, 0.1667, 0.2599], ["H", 0.8333, 0.5, 0.2599], ["H", 0.0, 0.8333, 0.2599], ["H", 0.0, 0.3333, 0.2599], ["Al", 0.5168, 0.6865, 0.9442], ["Hf", 0.7256, 0.081, 0.7249], ["O", 0.6661, 0.8262, 0.9658], ["Hf", 0.8253, 0.855, 0.6748], ["O", 0.7157, 0.2645, 0.738], ["Hf", 0.3469, 0.8437, 0.9381], ["O", 0.4632, 0.3768, 0.6882], ["N", 0.0019, 0.7416, 0.9059], ["Hf", 0.8432, 0.3373, 0.6666], ["Hf", 0.1077, 0.3975, 0.7278], ["O", 0.7823, 0.4535, 0.6926], ["N", 0.2446, 0.7921, 0.7589], ["O", 0.0183, 0.4322, 0.8081], ["O", 0.2471, 0.545, 0.7691], ["O", 0.6093, 0.0929, 0.8048], ["O", 0.135, 0.9971, 0.7438], ["Al", 0.7019, 0.074, 0.9374], ["O", 0.6725, 0.8579, 0.6411], ["O", 0.0238, 0.4088, 0.6882], ["O", 0.1224, 0.337, 0.9085], ["Al", 0.3265, 0.2486, 0.7797], ["O", 0.8553, 0.1372, 0.8282], ["O", 0.6489, 0.1478, 0.9076], ["O", 0.7842, 0.9831, 0.9185], ["Hf", 0.1464, 0.1827, 0.9403], ["O", 0.9379, 0.6659, 0.7931], ["O", 0.4948, 0.7961, 0.9167], ["O", 0.3424, 0.9434, 0.8998], ["O", 0.8124, 0.8411, 0.8611], ["N", 0.5739, 0.2146, 0.8566], ["Hf", 0.1118, 0.4519, 0.8718], ["O", 0.0559, 0.7179, 0.6992], ["Hf", 0.8334, 0.6752, 0.8789], ["Hf", 0.6732, 0.5106, 0.9398], ["Al", 0.5085, 0.0442, 0.8789], ["N", 0.9969, 0.5204, 0.9606], ["N", 0.8396, 0.6829, 0.9618], ["O", 0.7049, 0.3562, 0.794], ["O", 0.9459, 0.179, 0.7285], ["O", 0.2239, 0.3043, 0.7073], ["Al", 0.8974, 0.7692, 0.8187], ["O", 0.6561, 0.3472, 0.9639], ["O", 0.1933, 0.8346, 0.6416], ["O", 0.8165, 0.1609, 0.6396], ["O", 0.3523, 0.927, 0.8441], ["Hf", 0.1938, 0.3913, 0.802], ["N", 0.1641, 0.3363, 0.9657], ["Al", 0.3423, 0.2325, 0.7115], ["O", 0.2121, 0.3805, 0.8465], ["Hf", 0.6498, 0.493, 0.6675], ["O", 0.227, 0.6561, 0.8502], ["N", 0.1389, 0.2218, 0.776], ["O", 0.42, 0.2448, 0.7471], ["O", 0.8106, 0.6734, 0.6426], ["Hf", 0.6591, 0.836, 0.8861], ["O", 0.5011, 0.9996, 0.6411], ["O", 0.1782, 0.3348, 0.6419], ["Hf", 0.2053, 0.8789, 0.7226], ["Hf", 0.1707, 0.6572, 0.6736], ["Hf", 0.1476, 0.4891, 0.9413], ["O", 0.312, 0.1806, 0.9613], ["O", 0.8646, 0.8696, 0.7212], ["Hf", 0.9789, 0.0306, 0.756], ["O", 0.5268, 0.9915, 0.7469], ["O", 0.8849, 0.9033, 0.7975], ["N", 0.986, 0.486, 0.7432], ["N", 0.7246, 0.5561, 0.7491], ["N", 0.8962, 0.3841, 0.8662], ["N", 0.4055, 0.4231, 0.801], ["O", 0.6826, 0.3521, 0.6396], ["O", 0.9757, 0.9796, 0.644], ["O", 0.5666, 0.7312, 0.743], ["Al", 0.01, 0.6949, 0.9449], ["O", 0.0121, 0.7748, 0.848], ["Al", 0.4175, 0.7811, 0.8413], ["O", 0.4916, 0.6657, 0.8557], ["O", 0.6734, 0.6601, 0.6916], ["Al", 0.4675, 0.0962, 0.8265], ["Al", 0.7018, 0.6946, 0.7311], ["O", 0.7703, 0.019, 0.7667], ["Hf", 0.0795, 0.6082, 0.777], ["N", 0.3399, 0.6588, 0.9614], ["Al", 0.8109, 0.4627, 0.7317], ["Hf", 0.8149, 0.297, 0.8245], ["Hf", 0.7259, 0.9621, 0.8073], ["Al", 0.742, 0.5362, 0.7884], ["O", 0.3319, 0.853, 0.6883], ["N", 0.9898, 0.0026, 0.9602], ["O", 0.7122, 0.4619, 0.8987], ["Hf", 0.1699, 0.7861, 0.8743], ["O", 0.5239, 0.9986, 0.9615], ["O", 0.4938, 0.5052, 0.6401], ["N", 0.7143, 0.5992, 0.8273], ["O", 0.5742, 0.9345, 0.861], ["O", 0.3146, 0.6361, 0.6425], ["Hf", 0.5562, 0.1779, 0.767], ["Al", 0.8222, 0.854, 0.9425], ["Hf", 0.3217, 0.4501, 0.6722], ["O", 0.8262, 0.1751, 0.964], ["O", 0.1842, 0.6287, 0.9056], ["Hf", 0.4234, 0.7666, 0.7619], ["O", 0.2759, 0.5714, 0.7005], ["N", 0.6827, 0.6916, 0.9152], ["Hf", 0.5035, 0.4978, 0.8381], ["N", 0.1818, 0.8335, 0.9616], ["O", 0.3453, 0.141, 0.641], ["O", 0.715, 0.9488, 0.6905], ["O", 0.5106, 0.5245, 0.9629], ["O", 0.4942, 0.8026, 0.8048], ["Al", 0.6579, 0.0108, 0.6594], ["O", 0.9985, 0.5166, 0.6403], ["Al", 0.3408, 0.9947, 0.6624], ["O", 0.3877, 0.1421, 0.7985], ["O", 0.3131, 0.0697, 0.6965], ["O", 0.6836, 0.1552, 0.6855], ["Al", 0.7192, 0.3107, 0.8842]]}, "structure_after_r2scan": {"lattice_angstrom": [[9.228, 5.328, 0.0], [-9.228, 5.328, 0.0], [0.0, 0.0, 45.296]], "sites_fractional": [["Si", 0.0002, 0.5029, 0.6042], ["Si", 0.1695, 0.8313, 0.6054], ["Si", 0.9975, 0.996, 0.6077], ["Si", 0.1676, 0.3298, 0.6058], ["Si", 0.3297, 0.6589, 0.6061], ["Si", 0.3338, 0.16, 0.606], ["Si", 0.4971, 0.4993, 0.6037], ["Si", 0.6661, 0.8342, 0.6047], ["Si", 0.4978, 0.9976, 0.6039], ["Si", 0.667, 0.3339, 0.6032], ["Si", 0.8309, 0.6679, 0.6059], ["Si", 0.8322, 0.164, 0.6031], ["C", 0.1675, 0.6653, 0.591], ["C", 0.3328, 0.9965, 0.5902], ["C", 0.1654, 0.162, 0.5928], ["C", 0.331, 0.4965, 0.5906], ["C", 0.497, 0.8294, 0.5918], ["C", 0.4984, 0.3316, 0.5914], ["C", 0.6654, 0.6671, 0.5912], ["C", 0.8343, 0.9986, 0.5909], ["C", 0.6652, 0.1654, 0.5904], ["C", 0.8331, 0.5022, 0.5908], ["C", 0.0007, 0.8318, 0.5927], ["C", 0.0004, 0.3331, 0.592], ["Si", 0.1671, 0.6667, 0.5495], ["Si", 0.333, 0.9991, 0.5492], ["Si", 0.1661, 0.1653, 0.5504], ["Si", 0.3327, 0.4994, 0.5493], ["Si", 0.4989, 0.832, 0.5497], ["Si", 0.4992, 0.3327, 0.5495], ["Si", 0.6666, 0.667, 0.5495], ["Si", 0.834, 0.9996, 0.5494], ["Si", 0.6659, 0.1663, 0.549], ["Si", 0.8335, 0.5012, 0.5493], ["Si", 0.0002, 0.8331, 0.5502], ["Si", 0.0005, 0.3334, 0.5497], ["C", 0.1667, 0.5, 0.5356], ["C", 0.3333, 0.8333, 0.5356], ["C", 0.1667, 1.0, 0.5356], ["C", 0.3333, 0.3333, 0.5356], ["C", 0.5, 0.6667, 0.5356], ["C", 0.5, 0.1667, 0.5356], ["C", 0.6667, 0.5, 0.5356], ["C", 0.8333, 0.8333, 0.5356], ["C", 0.6667, 1.0, 0.5356], ["C", 0.8333, 0.3333, 0.5356], ["C", 0.0, 0.6667, 0.5356], ["C", 0.0, 0.1667, 0.5356], ["Si", 0.1667, 0.5, 0.4938], ["Si", 0.3333, 0.8333, 0.4938], ["Si", 0.1667, 1.0, 0.4938], ["Si", 0.3333, 0.3333, 0.4938], ["Si", 0.5, 0.6667, 0.4938], ["Si", 0.5, 0.1667, 0.4938], ["Si", 0.6667, 0.5, 0.4938], ["Si", 0.8333, 0.8333, 0.4938], ["Si", 0.6667, 1.0, 0.4938], ["Si", 0.8333, 0.3333, 0.4938], ["Si", 0.0, 0.6667, 0.4938], ["Si", 0.0, 0.1667, 0.4938], ["C", 0.1667, 0.6667, 0.4799], ["C", 0.3333, 0.0, 0.4799], ["C", 0.1667, 0.1667, 0.4799], ["C", 0.3333, 0.5, 0.4799], ["C", 0.5, 0.8333, 0.4799], ["C", 0.5, 0.3333, 0.4799], ["C", 0.6667, 0.6667, 0.4799], ["C", 0.8333, 0.0, 0.4799], ["C", 0.6667, 0.1667, 0.4799], ["C", 0.8333, 0.5, 0.4799], ["C", 0.0, 0.8333, 0.4799], ["C", 0.0, 0.3333, 0.4799], ["Si", 0.1667, 0.6667, 0.4382], ["Si", 0.3333, 0.0, 0.4382], ["Si", 0.1667, 0.1667, 0.4382], ["Si", 0.3333, 0.5, 0.4382], ["Si", 0.5, 0.8333, 0.4382], ["Si", 0.5, 0.3333, 0.4382], ["Si", 0.6667, 0.6667, 0.4382], ["Si", 0.8333, 0.0, 0.4382], ["Si", 0.6667, 0.1667, 0.4382], ["Si", 0.8333, 0.5, 0.4382], ["Si", 0.0, 0.8333, 0.4382], ["Si", 0.0, 0.3333, 0.4382], ["C", 1.0, 0.5, 0.4245], ["C", 0.1667, 0.8333, 0.4245], ["C", 0.0, 0.0, 0.4245], ["C", 0.1667, 0.3333, 0.4245], ["C", 0.3333, 0.6667, 0.4245], ["C", 0.3333, 0.1667, 0.4245], ["C", 0.5, 0.5, 0.4245], ["C", 0.6667, 0.8333, 0.4245], ["C", 0.5, 1.0, 0.4245], ["C", 0.6667, 0.3333, 0.4245], ["C", 0.8333, 0.6667, 0.4245], ["C", 0.8333, 0.1667, 0.4245], ["Si", 1.0, 0.5, 0.3827], ["Si", 0.1667, 0.8333, 0.3827], ["Si", 0.0, 0.0, 0.3827], ["Si", 0.1667, 0.3333, 0.3827], ["Si", 0.3333, 0.6667, 0.3827], ["Si", 0.3333, 0.1667, 0.3827], ["Si", 0.5, 0.5, 0.3827], ["Si", 0.6667, 0.8333, 0.3827], ["Si", 0.5, 1.0, 0.3827], ["Si", 0.6667, 0.3333, 0.3827], ["Si", 0.8333, 0.6667, 0.3827], ["Si", 0.8333, 0.1667, 0.3827], ["C", 0.1667, 0.6667, 0.3687], ["C", 0.3333, 0.0, 0.3687], ["C", 0.1667, 0.1667, 0.3687], ["C", 0.3333, 0.5, 0.3687], ["C", 0.5, 0.8333, 0.3687], ["C", 0.5, 0.3333, 0.3687], ["C", 0.6667, 0.6667, 0.3687], ["C", 0.8333, 0.0, 0.3687], ["C", 0.6667, 0.1667, 0.3687], ["C", 0.8333, 0.5, 0.3687], ["C", 0.0, 0.8333, 0.3687], ["C", 0.0, 0.3333, 0.3687], ["H", 0.1667, 0.6667, 0.3451], ["H", 0.3333, 0.0, 0.3451], ["H", 0.1667, 0.1667, 0.3451], ["H", 0.3333, 0.5, 0.3451], ["H", 0.5, 0.8333, 0.3451], ["H", 0.5, 0.3333, 0.3451], ["H", 0.6667, 0.6667, 0.3451], ["H", 0.8333, 0.0, 0.3451], ["H", 0.6667, 0.1667, 0.3451], ["H", 0.8333, 0.5, 0.3451], ["H", 0.0, 0.8333, 0.3451], ["H", 0.0, 0.3333, 0.3451], ["Si", 0.9987, 0.502, 0.9983], ["Si", 0.1708, 0.8353, 0.9991], ["Si", 0.0011, 0.0008, 0.9993], ["Si", 0.1644, 0.3325, 0.0022], ["Si", 0.334, 0.6656, 0.9995], ["Si", 0.3303, 0.1702, 0.9979], ["Si", 0.4998, 0.5027, 0.001], ["Si", 0.6701, 0.8359, 0.0028], ["Si", 0.5043, 0.0041, 0.0002], ["Si", 0.6656, 0.3352, 0.0001], ["Si", 0.8368, 0.6704, 0.0002], ["Si", 0.8312, 0.1657, 0.9987], ["C", 0.1681, 0.667, 0.0135], ["C", 0.3364, 0.0049, 0.0123], ["C", 0.1661, 0.1661, 0.0144], ["C", 0.3341, 0.5013, 0.0143], ["C", 0.5006, 0.8345, 0.0137], ["C", 0.4978, 0.3344, 0.0131], ["C", 0.6681, 0.6676, 0.0145], ["C", 0.8352, 0.0023, 0.0142], ["C", 0.6675, 0.1696, 0.0136], ["C", 0.8332, 0.5016, 0.0135], ["C", 0.0032, 0.8353, 0.0137], ["C", 0.9965, 0.334, 0.0134], ["Si", 0.1668, 0.6663, 0.0551], ["Si", 0.3337, 0.0012, 0.0549], ["Si", 0.1665, 0.1658, 0.0557], ["Si", 0.3335, 0.5004, 0.0559], ["Si", 0.4994, 0.8333, 0.0557], ["Si", 0.4989, 0.333, 0.0553], ["Si", 0.6672, 0.6664, 0.056], ["Si", 0.8343, 0.0009, 0.0557], ["Si", 0.6669, 0.1673, 0.0554], ["Si", 0.8338, 0.5004, 0.0553], ["Si", 0.0007, 0.8336, 0.0553], ["Si", 0.9985, 0.3333, 0.0552], ["C", 0.1667, 0.5, 0.0694], ["C", 0.3333, 0.8333, 0.0694], ["C", 0.1667, 1.0, 0.0694], ["C", 0.3333, 0.3333, 0.0694], ["C", 0.5, 0.6667, 0.0694], ["C", 0.5, 0.1667, 0.0694], ["C", 0.6667, 0.5, 0.0694], ["C", 0.8333, 0.8333, 0.0694], ["C", 0.6667, 1.0, 0.0694], ["C", 0.8333, 0.3333, 0.0694], ["C", 0.0, 0.6667, 0.0694], ["C", 0.0, 0.1667, 0.0694], ["Si", 0.1667, 0.5, 0.1112], ["Si", 0.3333, 0.8333, 0.1112], ["Si", 0.1667, 1.0, 0.1112], ["Si", 0.3333, 0.3333, 0.1112], ["Si", 0.5, 0.6667, 0.1112], ["Si", 0.5, 0.1667, 0.1112], ["Si", 0.6667, 0.5, 0.1112], ["Si", 0.8333, 0.8333, 0.1112], ["Si", 0.6667, 1.0, 0.1112], ["Si", 0.8333, 0.3333, 0.1112], ["Si", 0.0, 0.6667, 0.1112], ["Si", 0.0, 0.1667, 0.1112], ["C", 0.1667, 0.6667, 0.1251], ["C", 0.3333, 0.0, 0.1251], ["C", 0.1667, 0.1667, 0.1251], ["C", 0.3333, 0.5, 0.1251], ["C", 0.5, 0.8333, 0.1251], ["C", 0.5, 0.3333, 0.1251], ["C", 0.6667, 0.6667, 0.1251], ["C", 0.8333, 0.0, 0.1251], ["C", 0.6667, 0.1667, 0.1251], ["C", 0.8333, 0.5, 0.1251], ["C", 0.0, 0.8333, 0.1251], ["C", 0.0, 0.3333, 0.1251], ["Si", 0.1667, 0.6667, 0.1668], ["Si", 0.3333, 0.0, 0.1668], ["Si", 0.1667, 0.1667, 0.1668], ["Si", 0.3333, 0.5, 0.1668], ["Si", 0.5, 0.8333, 0.1668], ["Si", 0.5, 0.3333, 0.1668], ["Si", 0.6667, 0.6667, 0.1668], ["Si", 0.8333, 0.0, 0.1668], ["Si", 0.6667, 0.1667, 0.1668], ["Si", 0.8333, 0.5, 0.1668], ["Si", 0.0, 0.8333, 0.1668], ["Si", 0.0, 0.3333, 0.1668], ["C", 1.0, 0.5, 0.1805], ["C", 0.1667, 0.8333, 0.1805], ["C", 0.0, 0.0, 0.1805], ["C", 0.1667, 0.3333, 0.1805], ["C", 0.3333, 0.6667, 0.1805], ["C", 0.3333, 0.1667, 0.1805], ["C", 0.5, 0.5, 0.1805], ["C", 0.6667, 0.8333, 0.1805], ["C", 0.5, 1.0, 0.1805], ["C", 0.6667, 0.3333, 0.1805], ["C", 0.8333, 0.6667, 0.1805], ["C", 0.8333, 0.1667, 0.1805], ["Si", 1.0, 0.5, 0.2223], ["Si", 0.1667, 0.8333, 0.2223], ["Si", 0.0, 0.0, 0.2223], ["Si", 0.1667, 0.3333, 0.2223], ["Si", 0.3333, 0.6667, 0.2223], ["Si", 0.3333, 0.1667, 0.2223], ["Si", 0.5, 0.5, 0.2223], ["Si", 0.6667, 0.8333, 0.2223], ["Si", 0.5, 1.0, 0.2223], ["Si", 0.6667, 0.3333, 0.2223], ["Si", 0.8333, 0.6667, 0.2223], ["Si", 0.8333, 0.1667, 0.2223], ["C", 0.1667, 0.6667, 0.2363], ["C", 0.3333, 0.0, 0.2363], ["C", 0.1667, 0.1667, 0.2363], ["C", 0.3333, 0.5, 0.2363], ["C", 0.5, 0.8333, 0.2363], ["C", 0.5, 0.3333, 0.2363], ["C", 0.6667, 0.6667, 0.2363], ["C", 0.8333, 0.0, 0.2363], ["C", 0.6667, 0.1667, 0.2363], ["C", 0.8333, 0.5, 0.2363], ["C", 0.0, 0.8333, 0.2363], ["C", 0.0, 0.3333, 0.2363], ["H", 0.1667, 0.6667, 0.2599], ["H", 0.3333, 0.0, 0.2599], ["H", 0.1667, 0.1667, 0.2599], ["H", 0.3333, 0.5, 0.2599], ["H", 0.5, 0.8333, 0.2599], ["H", 0.5, 0.3333, 0.2599], ["H", 0.6667, 0.6667, 0.2599], ["H", 0.8333, 0.0, 0.2599], ["H", 0.6667, 0.1667, 0.2599], ["H", 0.8333, 0.5, 0.2599], ["H", 0.0, 0.8333, 0.2599], ["H", 0.0, 0.3333, 0.2599], ["Al", 0.5274, 0.6919, 0.9436], ["Hf", 0.7299, 0.0752, 0.725], ["O", 0.6753, 0.8308, 0.9657], ["Hf", 0.8261, 0.8508, 0.6744], ["O", 0.719, 0.2574, 0.7379], ["Hf", 0.3503, 0.8498, 0.9389], ["O", 0.4643, 0.3712, 0.6882], ["N", 0.0071, 0.7241, 0.905], ["Hf", 0.8416, 0.3324, 0.6666], ["Hf", 0.1085, 0.3934, 0.7275], ["O", 0.7819, 0.4484, 0.6928], ["N", 0.2453, 0.7818, 0.7588], ["O", 0.0264, 0.4255, 0.8105], ["O", 0.2474, 0.5344, 0.7684], ["O", 0.6132, 0.0843, 0.8043], ["O", 0.1348, 0.988, 0.7437], ["Al", 0.6942, 0.0343, 0.9361], ["O", 0.6715, 0.8544, 0.641], ["O", 0.0199, 0.4018, 0.6888], ["O", 0.1329, 0.3336, 0.9076], ["Al", 0.3323, 0.2418, 0.7799], ["O", 0.8583, 0.1319, 0.8287], ["O", 0.6589, 0.1323, 0.9077], ["O", 0.813, 0.9743, 0.9169], ["Hf", 0.1461, 0.1784, 0.94], ["O", 0.9393, 0.6607, 0.7929], ["O", 0.5366, 0.8436, 0.9204], ["O", 0.3483, 0.9361, 0.8988], ["O", 0.8256, 0.822, 0.8614], ["N", 0.5908, 0.2027, 0.8568], ["Hf", 0.1215, 0.4443, 0.8709], ["O", 0.0584, 0.7124, 0.6995], ["Hf", 0.8407, 0.6479, 0.877], ["Hf", 0.6693, 0.5048, 0.94], ["Al", 0.5204, 0.031, 0.8791], ["N", 0.0037, 0.5168, 0.96], ["N", 0.8419, 0.6807, 0.961], ["O", 0.7151, 0.3498, 0.7938], ["O", 0.9507, 0.1741, 0.7296], ["O", 0.2257, 0.2999, 0.7073], ["Al", 0.8968, 0.7598, 0.8197], ["O", 0.6575, 0.3463, 0.9642], ["O", 0.1929, 0.8325, 0.6415], ["O", 0.815, 0.1572, 0.6395], ["O", 0.3622, 0.9176, 0.8437], ["Hf", 0.1992, 0.3845, 0.802], ["N", 0.1624, 0.3322, 0.965], ["Al", 0.3439, 0.2274, 0.7114], ["O", 0.2358, 0.3797, 0.8468], ["Hf", 0.6507, 0.4889, 0.6675], ["O", 0.2378, 0.647, 0.8486], ["N", 0.1435, 0.2095, 0.7781], ["O", 0.4203, 0.2332, 0.747], ["O", 0.8101, 0.6694, 0.6424], ["Hf", 0.6761, 0.8279, 0.8854], ["O", 0.5015, 0.9977, 0.641], ["O", 0.1786, 0.332, 0.6419], ["Hf", 0.209, 0.8731, 0.7227], ["Hf", 0.1715, 0.6532, 0.6732], ["Hf", 0.1548, 0.4878, 0.9403], ["O", 0.3131, 0.1796, 0.9615], ["O", 0.8652, 0.8652, 0.7212], ["Hf", 0.9818, 0.0234, 0.7567], ["O", 0.5289, 0.9845, 0.7468], ["O", 0.8832, 0.8935, 0.7985], ["N", 0.9864, 0.4795, 0.7444], ["N", 0.724, 0.5475, 0.7494], ["N", 0.9048, 0.3872, 0.8675], ["N", 0.414, 0.4222, 0.7996], ["O", 0.6828, 0.3486, 0.6396], ["O", 0.9754, 0.9775, 0.6437], ["O", 0.5682, 0.7238, 0.7423], ["Al", 0.0112, 0.6876, 0.9448], ["O", 0.0177, 0.7532, 0.8471], ["Al", 0.427, 0.7722, 0.8406], ["O", 0.5019, 0.6588, 0.8553], ["O", 0.6756, 0.656, 0.6915], ["Al", 0.4755, 0.0883, 0.8269], ["Al", 0.7046, 0.6882, 0.731], ["O", 0.7727, 0.0115, 0.7667], ["Hf", 0.0814, 0.6009, 0.7781], ["N", 0.3462, 0.6617, 0.96], ["Al", 0.8119, 0.4561, 0.7319], ["Hf", 0.8158, 0.2905, 0.8261], ["Hf", 0.7277, 0.957, 0.8072], ["Al", 0.7446, 0.528, 0.7886], ["O", 0.3336, 0.8489, 0.6877], ["N", 0.9973, 0.0005, 0.9612], ["O", 0.7081, 0.4463, 0.8997], ["Hf", 0.1787, 0.7739, 0.8736], ["O", 0.5145, 0.9976, 0.9631], ["O", 0.4943, 0.5017, 0.6402], ["N", 0.7159, 0.5824, 0.8281], ["O", 0.584, 0.9219, 0.8604], ["O", 0.3146, 0.6335, 0.6422], ["Hf", 0.5607, 0.1713, 0.7669], ["Al", 0.8331, 0.8511, 0.9434], ["Hf", 0.3228, 0.4452, 0.672], ["O", 0.8124, 0.1493, 0.9632], ["O", 0.1979, 0.6205, 0.9033], ["Hf", 0.4256, 0.7578, 0.7614], ["O", 0.2748, 0.5659, 0.7], ["N", 0.6631, 0.6747, 0.9154], ["Hf", 0.4998, 0.484, 0.8378], ["N", 0.1812, 0.8307, 0.9615], ["O", 0.3438, 0.1378, 0.6409], ["O", 0.7178, 0.946, 0.6903], ["O", 0.5126, 0.5248, 0.9636], ["O", 0.4997, 0.7934, 0.804], ["Al", 0.6581, 0.0072, 0.6595], ["O", 0.9981, 0.5122, 0.6405], ["Al", 0.3406, 0.9917, 0.6621], ["O", 0.3976, 0.1419, 0.7998], ["O", 0.3122, 0.0644, 0.6961], ["O", 0.6841, 0.1501, 0.6858], ["Al", 0.7272, 0.2987, 0.8863]]}, "definitions": "The barrier for holes is the channel's valence edge less the insulator's, and that for electrons is the insulator's conduction edge less the channel's. By our own rule, the glass's valence edge passes over one filled level for every 20 anions, which in oxides usually puts it 0.2 to 0.7 eV under the highest, and with nitrogen can put it further. Its conduction edge passes over up to as many empty levels that are spread over fewer than ten atoms.", "run_times": ["r²SCAN and HSE06 on the channel's crystal (8 atoms): 8 s on 16 vCPUs (Intel Xeon).", "melt, quench and vibrations of the glass with PET-MAD, 6 runs (111 atoms): 2,793 to 2,860 s each on 4 vCPUs (AMD EPYC).", "r²SCAN relaxation of the glass in the DFT code, 6 runs (111 atoms): 184 to 657 s each on 16 vCPUs (Intel Xeon).", "levels of the glass in the DFT code, once with HSE06 and twice with dielectric-dependent PBE0, 6 runs (111 atoms): 548 to 743 s each on 16 vCPUs (Intel Xeon).", "melt and quench of the insulator on the channel with PET-MAD, 10 runs (284 atoms): 650 to 2,319 s each on 16 vCPUs (AMD EPYC, Intel Xeon).", "r²SCAN relaxation of the stack in the DFT code, 10 runs (380 atoms): 240 to 732 s each on 16 vCPUs (Intel Xeon)."]}